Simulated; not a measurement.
{"formula": "YMgCo2Ni2", "space_group": "Imm2", "property": "magnetic ground state among collinear orders", "method": {"name": "r²SCAN", "program": "dft", "known_error": "On metals of V to Ni other than oxides and halides in our tests, it told rightly whether a magnet has a net moment or is an antiferromagnet in 82 of 96, made strong magnets' net moments 14% too large on average, and gave moments to 13 of 22 that have no magnetic order. Its competing phases and elements may have used any of our builds. Put on one zero, their energies agreed within 0.13 meV per atom in nine of ten, but about one magnetic run in fifty ended in another state."}, "notes": ["The moments are spins alone, and a site's is that within a sphere whose radius is about 0.4 of its atom's shortest bond.", "Moments that are too large can reverse the polarisation's sign, as they do in iron.", "r²SCAN puts the magnetic metals Cr, Fe and Co too low in energy beside many of their compounds, so one that has been made can seem unstable, most of all where that element is among its competing phases.", "In our tests r²SCAN made most magnetic metals' net moments too large, a few by over half. A weak moment can be several times too large, and even a large one may not be real."], "caution": "Some of these results are doubtful; see the notes after them.", "structure": {"cell": {"a": 4.853, "b": 5.053, "c": 7.007}, "sites": [["Y", "2a", 0, 0, 0], ["Mg", "2b", 0, 0.5, 0.2438], ["Co", "4c", 0.2527, 0, 0.3727], ["Ni", "4d", 0, 0.2475, 0.6229]], "relaxed_in": "r²SCAN", "starting_structure": "a calculated one from the Materials Project"}, "values": {"magnetic_order": "ferromagnetic", "kind_of_order_is_decided_in_this_method": true, "net_moment_μB_per_formula_unit": 3.39, "magnetisation_T": 0.46, "site_moments_μB": {"Y": -0.15, "Mg": -0.05, "Co": 1.63, "Ni": 0.44}, "spin_polarisation_at_fermi_level_percent": -14, "list_of_orders": [{"order": "parallel spins", "energy_meV_per_magnetic_atom": 0}, {"order": "spins opposed in none of the Co–Co pairs at 2.40 Å, none at 2.45 Å, 1/4 at 4.32 Å and half at 5.05 Å", "energy_meV_per_magnetic_atom": 26}, {"order": "spins opposed in none of the Co–Co pairs at 2.40 Å, none at 2.45 Å, half at 4.32 Å and all at 5.05 Å", "energy_meV_per_magnetic_atom": 47}, {"order": "spins opposed in none of the Co–Co pairs at 2.40 Å, none at 2.45 Å, all at 4.32 Å and none at 5.05 Å", "energy_meV_per_magnetic_atom": 75}, {"order": "spins opposed in all of the Co–Co pairs at 2.40 Å, none at 2.45 Å, half at 4.32 Å and none at 5.05 Å", "energy_meV_per_magnetic_atom": 167}]}, "ground_state": {"method": "r²SCAN", "program": "dft", "energy_above_hull_meV_per_atom": 29}, "notes_on_the_results": {"notes": ["By their coarse meshes of k-points, the list's energies can be several meV off.", "The polarisation is averaged over about 0.1 eV, and is negative since it favours the minority spin.", "This is the lowest state found from 13 collinear starts. The list's distances and energies, per Co, are from rougher runs with fewer k-points, on the structure relaxed from parallel spins. With the two compared states relaxed and with the full k-points, the best other state of short period (spins opposed in none of the pairs at 2.40 Å, none at 2.45 Å, half at 4.32 Å and all at 5.05 Å) lies 33 meV per Co higher. An order that turns over less often, as with two layers up and two down, or unevenly, as with one spin in four, lies closer to parallel spins, at +21 meV per Co with the full k-points, but isn't counted as the best other state. The list leaves out further states, from +100 up.", "The best other state, which lay at +47 meV per Co in the rougher runs, has relaxed into a structure that differs from the ground state's by a strain of up to 2.5% and shifts of up to 0.03 Å. A start with parallel spins that is relaxed from there reaches no clearly lower form."]}}